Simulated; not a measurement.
{"guest": "Cl", "face": "Mo(111)", "about": "Cl in place of Mo, from the face inwards. That bears on whether it gathers at the face of a growing film of Mo, or is buried in it. The face was cut from the crystal with a = 3.15 Å.", "method": "Plane-wave PAW DFT in VASP 6.6.1, with its usual datasets at 450 eV. rev-vdW-DF2 made the structures, from the proposals of the learned potential PET-MAD. RPBE, BEEF-vdW and r²SCAN+rVV10 are single points on those, with all lengths scaled to each one's own lattice. The face is an ideal one, in a small cell with no other defect, and energies are electronic unless they say otherwise. The slab is Mo36, 9.7 Å thick with its lowest 9 atoms held, in a cell of 0.52 nm² by 23.5 Å. Its k-mesh is 3×3 for structures and 5×5 for energies, which are extrapolated from a Gaussian smearing of 0.2 eV, and have a dipole correction. The slab's runs have no spin, and each state was tested for a magnet from one start in rev-vdW-DF2. As the clean slab relaxed, an atom moved by 0.34 Å from the ideal cut. Against rev-vdW-DF2's, lengths are +0.9% in RPBE, +0.6% in BEEF-vdW, +0.0% in r²SCAN+rVV10. The guest is counted from HCl less ½ H2, in the gas, and the atom that it replaces from solid Mo.", "search": "One Mo atom was replaced in each of 4 of its planes. At each site, PET-MAD relaxed 32 starts up to 1.5 Å off the site, and DFT the lowest one or two that stayed within 2.4 Å of it and left the other atoms on theirs. Any structure in which whole planes of the film had slid was set aside, even if lower, since these values are for the unfaulted film. The guest may be lower between the atoms, on top of the face, or where a neighbour has filled the site, none of which is sought here, and nor is any barrier.", "known_errors": ["Our check against measurements, mostly quoted ones, had only lone atoms in pure metals, with no halogen and only two on a lattice site. It added the interstitials' zero-point energies. For the deepest H's energy against the enthalpy of solution in the bulk, in 14 cases (H), rev-vdW-DF2 was off by a mean 0.11 eV (24% of their mean size), and by 21% in the changes between them, which met our mark. The first figure is 42% in RPBE, 52% in BEEF-vdW and 23% in r²SCAN+rVV10. For the face's state against the deepest, beside the enthalpy of segregation, in 15 cases (C, S, Si and H), rev-vdW-DF2 was off by a mean 0.29 eV (23% of their mean size), and by 56% in the changes between them, which missed our mark. The first figure is 25% in RPBE, 25% in BEEF-vdW and 30% in r²SCAN+rVV10. Those on a lattice site were off by 0.70 eV (50%) and 0.75 eV (79%), against measurements that we had marked beforehand as weak.", "In random samples, the differences between a case's states and tops moved by a mean 0.01 eV (1% of their mean size) and at most 0.10 eV, in 174 cases, with two more k-points each way in rev-vdW-DF2. Lone atoms' formation energies then moved by a mean 0.01 eV (1% of their mean size) and at most 0.14 eV, in 171 cases. The Bader charges' grid wasn't tested.", "Our DFT code, a second code with its own datasets, differed on the energies between states and tops by a mean 0.02 eV (1% of their mean size) and at most 0.14 eV, in 122 cases, and in r²SCAN+rVV10 by a mean 0.02 eV (1% of their mean size) and at most 0.15 eV, in 122 cases. It didn't repeat the formation energies.", "On lattice sites, a larger slab moved those differences in rev-vdW-DF2 by a mean 0.11 eV (13% of their mean size) and at most 0.53 eV, in 18 cases, and the formation energies by a mean 0.09 eV (5% of their mean size) and at most 0.59 eV, in 20 cases.", "Between the atoms, a larger slab moved those differences in rev-vdW-DF2 by a mean 0.08 eV (4% of their mean size) and at most 0.37 eV, in 9 cases, and the formation energies by a mean 0.05 eV (4% of their mean size) and at most 0.20 eV, in 9 cases.", "With three times the starts, on the same potential, 1 of 119 states and 1 of 15 tops were new or over 0.05 eV lower."], "sites": [{"site_under_the_outermost_atoms_Å": 0.0, "the_guest_lies": "beside or over the vacancy, rather than in it", "formation_energy_eV": {"rev-vdW-DF2": -1.27, "RPBE": -0.71, "BEEF-vdW": -1.09, "r²SCAN+rVV10": -1.3, "range": "0.59 eV, 54% of their mean size", "signs": "agree"}, "energy_over_that_at_5.2_Å_eV": {"rev-vdW-DF2": -5.13, "RPBE": -5.32, "BEEF-vdW": -5.39, "r²SCAN+rVV10": -5.68, "range": "0.55 eV, 10% of their mean size", "signs": "agree"}, "in_rev-vdW-DF2": {"move_off_the_site_Å": 1.64, "height_over_the_clean_face's_outermost_atoms_Å": 0.77, "nearest_neighbours_Å": {"Mo": [2.58, 2.69, 2.69]}, "bader_charge_e": -0.64, "largest_move_of_a_film_atom_Å": 0.09, "it_and_its_neighbours_Å": "Cl 0.00 0.00 0.77; Mo -0.57 -0.99 -1.54; Mo -1.85 1.29 -0.70; Mo 2.05 -0.96 -0.70"}}, {"site_under_the_outermost_atoms_Å": 0.7, "the_guest_lies": "beside or over the vacancy, rather than in it", "formation_energy_eV": {"rev-vdW-DF2": -0.89, "RPBE": -0.41, "BEEF-vdW": -0.75, "r²SCAN+rVV10": -0.98, "range": "0.57 eV, 75% of their mean size", "signs": "agree"}, "energy_over_that_at_5.2_Å_eV": {"rev-vdW-DF2": -4.75, "RPBE": -5.02, "BEEF-vdW": -5.05, "r²SCAN+rVV10": -5.36, "range": "0.61 eV, 12% of their mean size", "signs": "agree"}, "in_rev-vdW-DF2": {"move_off_the_site_Å": 1.79, "height_over_the_clean_face's_outermost_atoms_Å": 1.06, "nearest_neighbours_Å": {"Mo": [2.63, 2.63, 2.63]}, "bader_charge_e": -0.67, "largest_move_of_a_film_atom_Å": 0.23, "it_and_its_neighbours_Å": "Cl 0.00 0.00 1.06; Mo 2.36 0.00 -0.09; Mo -1.18 2.04 -0.09; Mo -1.18 -2.04 -0.09"}}, {"site_under_the_outermost_atoms_Å": 2.5, "the_guest_lies": "in the site", "formation_energy_eV": {"rev-vdW-DF2": 3.92, "RPBE": 4.7, "BEEF-vdW": 4.38, "r²SCAN+rVV10": 4.43, "range": "0.78 eV, 18% of their mean size", "signs": "agree"}, "energy_over_that_at_5.2_Å_eV": {"rev-vdW-DF2": 0.06, "RPBE": 0.09, "BEEF-vdW": 0.07, "r²SCAN+rVV10": 0.05, "range": "0.04 eV, of values near zero", "signs": "agree"}, "in_rev-vdW-DF2": {"move_off_the_site_Å": 0.44, "height_over_the_clean_face's_outermost_atoms_Å": -2.44, "nearest_neighbours_Å": {"Mo": [2.33, 2.39, 2.5, 2.5, 2.82]}, "bader_charge_e": -0.74, "largest_move_of_a_film_atom_Å": 0.15, "it_and_its_neighbours_Å": "Cl 0.00 0.00 -2.44; Mo -0.42 0.00 -0.15; Mo 2.17 0.00 -1.45; Mo 0.81 -2.19 -3.34; Mo 0.81 2.19 -3.34; Mo -0.46 0.00 -5.23"}}, {"site_under_the_outermost_atoms_Å": 5.2, "the_guest_lies": "in the site", "formation_energy_eV": {"rev-vdW-DF2": 3.86, "RPBE": 4.61, "BEEF-vdW": 4.3, "r²SCAN+rVV10": 4.38, "range": "0.75 eV, 17% of their mean size", "signs": "agree"}, "in_rev-vdW-DF2": {"move_off_the_site_Å": 0.41, "height_over_the_clean_face's_outermost_atoms_Å": -5.41, "nearest_neighbours_Å": {"Mo": [2.45, 2.47, 2.47, 2.48, 2.87, 2.95]}, "bader_charge_e": -0.75, "largest_move_of_a_film_atom_Å": 0.09, "it_and_its_neighbours_Å": "Cl 0.00 0.00 -5.41; Mo 0.18 0.31 -7.84; Mo 1.44 -1.88 -6.11; Mo -2.35 0.31 -6.11; Mo -1.10 -1.90 -4.27; Mo -1.15 -1.98 -7.14; Mo 0.18 0.31 -2.48"}}], "doubts": ["Some of these results are doubtful; see the notes after them."], "notes_on_the_results": {"doubts": ["The state at 0.0 Å may be a magnet, as its test with spin gave no usable energy.", "The state at 0.0 Å isn't the lowest that was found. A structure with the guest over 2.4 Å from the site lies 0.67 eV lower, in rev-vdW-DF2 on the structures' mesh, and such structures weren't sought for themselves."]}, "run_times": ["rev-vdW-DF2 single points on a crystal at several volumes in VASP (1 atoms): 353 s on 16 vCPUs (AMD EPYC).", "RPBE single points on a crystal at several volumes in VASP (1 atoms): 25 s on 16 vCPUs (AMD EPYC).", "BEEF-vdW single points on a crystal at several volumes in VASP (1 atoms): 420 s on 16 vCPUs (AMD EPYC).", "r²SCAN+rVV10 single points on a crystal at several volumes in VASP (1 atoms): 94 s on 16 vCPUs (AMD EPYC).", "a search with the learned potential PET-MAD, 5 runs (36 atoms): 38 to 58 s each on 16 vCPUs (AMD EPYC).", "rev-vdW-DF2 relaxation of a slab in VASP, with the learned potential PET-MAD choosing the steps, 8 runs (36 atoms): 427 to 956 s each on 16 vCPUs (AMD EPYC, Intel Xeon).", "rev-vdW-DF2 single point on a slab in VASP, with Bader's charges by critic2, 5 runs (36 atoms): 460 to 794 s each on 16 vCPUs (AMD EPYC, Intel Xeon).", "RPBE, BEEF-vdW and r²SCAN+rVV10 single points on a slab in VASP, 5 runs (36 atoms): 1,402 to 3,216 s each on 16 vCPUs (AMD EPYC, Intel Xeon).", "rev-vdW-DF2 test for spin in VASP, 5 runs (36 atoms): 1,509 to 6,047 s each on 16 vCPUs (AMD EPYC, Intel Xeon).", "rev-vdW-DF2 relaxation of a molecule, and its single points in four functionals, in VASP, 2 runs (2 atoms): 132 to 182 s each on 16 vCPUs (AMD EPYC)."]}